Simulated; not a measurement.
{"formula": "Hf4IrAs", "space_group": "P4/mcc", "property": "electric field gradients and quadrupole couplings", "method": {"name": "r²SCAN", "program": "our DFT code", "known_error": "These runs use's own PAW data, which differ from the ground state's."}, "notes": ["The gradients are for atoms at rest. Vzz is the tensor's principal value of largest size. A coupling is the size of eQVzz/h, for the isotope's tabulated quadrupole moment Q (Stone, IAEA, INDC(NDS)-0833, 2021).", "Spin–orbit coupling is left out, which can move the gradients at and beside Hf and Ir. In our tests it moved some heavy elements' by next to nothing, and Bi's in Bi₂Se₃ by over half."], "caution": "Some of these results are doubtful; see the notes after them.", "values": {"sites": {"Hf": {"Vzz_1e21_V_per_m2": 11.4, "asymmetry": 0.54, "isotope": "177Hf", "quadrupole_coupling_size_MHz": 931, "highest_NQR_line_MHz": 193}, "Ir": {"Vzz_1e21_V_per_m2": -20.9, "asymmetry": 0.0, "Vzz_axis": "along c (towards a neighbouring Ir)", "isotope": "191Ir", "quadrupole_coupling_size_MHz": 413, "highest_NQR_line_MHz": 206}, "As": {"Vzz_1e21_V_per_m2": 16.1, "asymmetry": 0.0, "isotope": "75As", "quadrupole_coupling_size_MHz": 121, "highest_NQR_line_MHz": 60.4}}}, "structure": {"cell": {"a": 6.486, "c": 5.556}, "sites": [["Hf", "8m", 0.1559, 0.3336, 0], ["Ir", "2a", 0, 0, 0.25], ["As", "2c", 0.5, 0.5, 0.25]], "relaxed_in": "r²SCAN", "starting_structure": "a calculated one, made by putting other elements into a structure from the Materials Project or the Crystallography Open Database and relaxing it with the learned potential PET-OMat"}, "ground_state": {"method": "r²SCAN", "program": "our DFT code", "energy_above_hull_meV_per_atom": 72, "magnetic_order": "none"}, "repeats": [{"of": "a calculation of field gradients", "report": ["Electric field gradients at Ir, by VASP in r²SCAN, for the crystal at rest. Vzz is the tensor's principal value of largest size, in 10²¹ V/m², and η its asymmetry. C_Q is the size of eQVzz/h, for ¹⁹¹Ir, which has spin 3/2 and Q = +816 mb. Every atom is held where it was in our DFT code's calculation of the field gradients.", "Ir: Vzz = −26.2 along c (towards a neighbouring Ir) and η = 0, so ¹⁹¹Ir has C_Q = 518 MHz and its NQR line at 259 MHz.", "Vzz at other sites: Hf +12.0, As +15.0.", "Spin–orbit coupling is left out, which can move the gradients at and beside Hf and Ir.", "The number of sites follows from the structure, which the repeat holds, so it isn't checked.", "In our repeats of about 150 crystals, VASP's gradients of over 10²¹ V/m² at Os to Hg differed in size from those of our DFT code by a median 19%, and were the larger four times in five."]}], "notes_on_the_results": {"notes": ["By Löwdin's projections in our DFT code, Ir's d orbitals hold 7.93 electrons, and dxy + dx²−y² − (dxz + dyz)/2 − dz² is +0.07, with z along the axis of Vzz. These counts move charge from anions to cations, so they compare only between sites with like neighbours, and to about 0.03 electron. A positive imbalance makes Vzz more positive, but uneven p orbitals, which aren't counted, often outweigh it.", "The gradient at Ir is less sure than the known error says.", "At Hf and As, a coarser mesh of k-points may change the gradient by up to a quarter, or by 0.04 × 10²¹ V/m² where it is small."]}, "run_times": {"this_property": ["Our DFT code, r²SCAN single point with electric field gradients (12 atoms, 784 k-points): 71 s on 4 vCPUs (Intel Xeon).", "Our DFT code, r²SCAN single point with electric field gradients on a coarser k-mesh as a check (12 atoms, 384 k-points): 41 s on 4 vCPUs (Intel Xeon).", "Our DFT code, r²SCAN single point (12 atoms, 384 k-points): 97 s on 4 vCPUs (Intel Xeon).", "Together these used 14 vCPU-minutes."]}}